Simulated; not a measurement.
{"material": "Pnma GeSe(100) on P-3m1 HfS₂(0001)", "family": "junctions of semiconductors and insulators", "design": {"substrate": "HfS2", "film": "GeSe", "fit": 1}, "method": "One abrupt interface between two stoichiometric slabs in vacuum, at 0 K, with the film strained to the substrate. Indices are on the axes of each space group's standard setting. Each crystal was relaxed beforehand in r²SCAN+rVV10 in VASP. The learned potential PET-MAD ranked its faces and endings, and with D3 chose the arrangement, and but for magnetic metals and some other magnets set the film's thinning and inner displacements and each slab's far face, which DFT holds as they are. r²SCAN+rVV10 in our DFT code (PAW, 480 eV, dipole correction) relaxed up to 6 Å on each side of the interface, and the same atoms of each slab alone, for up to three pairs of endings. The values are those of the pair with the highest work of separation less the cost of its two cuts, which is the potential's less what the bare slabs gain in DFT. Band edges are those of the unstrained bulk crystals in HSE06, plus any spin–orbit shift from r²SCAN in VASP, lined up by the atoms' potentials in each slab's middle, and followed to the interface along any field there.", "check_against_measurements": {"summary": "The valence offsets were compared with published measurements on 103 pairs, whatever face was measured, and the conduction offsets on 40, many of them derived from measured gaps. They were 0.91 and 0.93 eV off (root mean square). Half of the valence offsets were within 0.38 eV, but 19 missed by over 1 eV, and the worst by 3.9 eV. Sorted afterwards, those with a face that is said to be made neutral by a partly filled plane, or with a warning of a field, did no better than predicting no change, and those with a gap of over 6 eV were about 1.2 eV off. The work and the dipole are unchecked. About a fifth of the library was added after this comparison: most of its magnets, ordered alloys and semimetals, every crystal of over 24 atoms, and those with Pr, Nd or a noble gas.", "properties": {"valence offset": {"bar": "missed, with a mean error in a change of 0.92 eV, against a bar of 0.35 and 1.76 for predicting no change", "least_change_taken_as_resolved": "0.95 eV"}, "conduction offset": {"bar": "missed, with a mean error in a change of 0.70 eV, against a bar of 0.35 and 1.42 for predicting no change", "least_change_taken_as_resolved": "0.95 eV"}}}, "warnings": ["Nothing tests how far the two crystals would react in time, or whether this interface could be grown. Other faces, endings or oxygen contents can give very different values."], "caution": "Some of these results are doubtful; see the notes after them.", "substrate": {"formula": "HfS2", "space_group": "P-3m1", "lattice_lengths_A": [3.63, 3.63, 5.885], "face": "(0001)", "cells_in_the_ending": 1, "outer_planes_before_relaxing": "S, Hf at 1.4 Å, S at 2.9 Å", "on_the_relaxed_bare_face": "each element's outermost atom lies at a depth of 0.0 Å for S and 1.4 Å for Hf", "hse06_gap_eV": 1.85, "r2scan_rvv10_gap_without_spin_orbit_coupling_eV": 1.33, "spin_orbit_coupling_included": true, "bare_ionisation_energy_eV": 6.81, "bare_electron_affinity_eV": 4.96}, "film": {"formula": "GeSe", "space_group": "Pnma", "lattice_lengths_A": [10.904, 3.785, 4.571], "face": "(100)", "cells_in_the_ending": 1, "outer_planes_before_relaxing": "GeSe, GeSe at 2.6 Å", "on_the_relaxed_bare_face": "each element's outermost atom lies at a depth of 0.0 Å for Ge and 0.2 Å for Se", "note": "The lattice lengths are the unstrained crystal's, and the bare levels the strained film's.", "hse06_gap_eV": 1.33, "r2scan_rvv10_gap_without_spin_orbit_coupling_eV": 1.04, "spin_orbit_coupling_included": true, "bare_ionisation_energy_eV": 4.98, "bare_electron_affinity_eV": 3.65}, "fit": "4 cells of GeSe(100) on 6 of HfS₂(0001), with [010] along [11-20], in 68.5 Å² and 152 atoms; the film is strained by +3.1% and −4.1% in the plane and +0.4% along its normal", "values": {"valence_offset_eV": 1.28, "conduction_offset_eV": 0.76, "work_of_separation_J_per_m2": 0.32, "shortest_distance_across_A": 3.25, "interface_dipole_eV": -0.55, "alignment": "staggered (type II), with the lower conduction edge in HfS₂ and the higher valence edge in GeSe"}, "standard_errors": {}, "definitions": {"valence_offset_eV": "The film's valence edge less the substrate's.", "conduction_offset_eV": "The film's conduction edge less the substrate's.", "work_of_separation_J_per_m2": "The energy to part the interface into two relaxed slabs, with the film still strained.", "shortest_distance_across_A": "The shortest distance between an atom of the substrate and one of the film.", "interface_dipole_eV": "How far joining raises the film's levels against the substrate's, from where a common vacuum level puts them."}, "search": ["the learned potential PET-MAD, with D3's dispersion, relaxed 32 placings, and has a work of separation of 0.37 J/m² for this one", "HfS₂ ends, before relaxing and in one cell of its face, in S, Hf at 1.4 Å, S at 2.9 Å", "GeSe ends, before relaxing and in one cell of its face, in GeSe, GeSe at 2.6 Å"], "other_endings": [], "bonding": "shortest distance across 3.25 Å (Ge–S, the film's atom first); contacts within 1.17 times their covalent radii and 0.7 Å of both atoms' shortest: none", "structure": {"cell_A": [[3.63, 0.0, 0.0], [0.0, 18.861, 0.0], [0.0, 0.0, 61.44]], "symbols": "S Hf S S Hf S S Hf S S Hf S S Hf S S Hf S S Hf S S Hf S S Hf S S Hf S S Hf S S Hf S S Hf S S Hf S S Hf S S Hf S S Hf S S Hf S S Hf S S Hf S S Hf S S Hf S S Hf S S Hf S Ge Se Se Ge Ge Se Se Ge Ge Se Se Ge Ge Se Se Ge Ge Se Se Ge Ge Se Se Ge Ge Se Se Ge Ge Se Se Ge Ge Se Se Ge Ge Se Se Ge Ge Se Se Ge Ge Se Se Ge Ge Se Se Ge Ge Se Se Ge Ge Se Se Ge Ge Se Se Ge Ge Se Se Ge Ge Se Se Ge Ge Se Se Ge Ge Se Se Ge", "substrate_atoms": 72, "positions_from_the_learned_potential_A": [[1.81, 1.04, 6.51], [3.62, 18.85, 7.95], [3.63, 2.09, 9.38], [1.81, 1.05, 12.4], [0.0, 0.0, 13.83], [-0.0, 2.1, 15.27], [1.81, 1.05, 18.28], [0.0, 0.0, 19.72], [-0.0, 2.1, 21.15], [1.82, 1.08, 24.13], [0.0, 0.02, 25.54], [0.0, 2.1, 27.02], [3.63, 4.18, 6.51], [1.81, 3.13, 7.95], [1.81, 5.23, 9.38], [3.63, 4.19, 12.4], [1.81, 3.14, 13.83], [1.81, 5.24, 15.27], [3.63, 4.19, 18.28], [1.81, 3.14, 19.72], [1.81, 5.24, 21.15], [0.0, 4.21, 24.15], [1.82, 3.16, 25.58], [1.82, 5.25, 27.03], [1.81, 7.33, 6.51], [3.62, 6.27, 7.95], [3.63, 8.38, 9.38], [1.81, 7.33, 12.4], [-0.0, 6.29, 13.83], [-0.0, 8.38, 15.27], [1.81, 7.33, 18.28], [-0.0, 6.29, 19.72], [-0.0, 8.38, 21.15], [1.82, 7.34, 24.15], [0.0, 6.3, 25.58], [0.0, 8.39, 27.03], [3.63, 10.47, 6.51], [1.81, 9.42, 7.95], [1.81, 11.52, 9.38], [3.63, 10.48, 12.4], [1.81, 9.43, 13.83], [1.81, 11.53, 15.27], [3.63, 10.48, 18.28], [1.81, 9.43, 19.72], [1.81, 11.53, 21.15], [0.0, 10.49, 24.16], [1.82, 9.43, 25.59], [1.82, 11.53, 27.03], [1.81, 13.61, 6.51], [3.62, 12.56, 7.95], [3.63, 14.66, 9.38], [1.81, 13.62, 12.4], [-0.0, 12.57, 13.83], [-0.0, 14.67, 15.27], [1.81, 13.62, 18.28], [-0.0, 12.57, 19.72], [-0.0, 14.67, 21.15], [1.82, 13.63, 24.16], [0.0, 12.58, 25.59], [0.0, 14.7, 27.02], [3.63, 16.76, 6.51], [1.81, 15.7, 7.95], [1.81, 17.81, 9.38], [3.63, 16.77, 12.4], [1.81, 15.72, 13.83], [1.81, 17.81, 15.27], [3.63, 16.77, 18.28], [1.81, 15.72, 19.72], [1.81, 17.81, 21.15], [0.0, 16.77, 24.13], [1.82, 15.74, 25.57], [1.82, 17.85, 26.99], [1.79, 17.31, 54.93], [3.61, 0.18, 54.69], [1.79, 16.7, 52.45], [3.61, 14.96, 52.22], [1.8, 18.54, 49.4], [3.62, 16.81, 49.12], [1.81, 14.46, 46.9], [3.62, 16.18, 46.61], [1.8, 17.34, 43.93], [3.62, 0.2, 43.64], [1.8, 16.7, 41.43], [3.61, 14.98, 41.14], [1.8, 18.54, 38.46], [3.62, 16.81, 38.18], [1.81, 14.46, 35.96], [3.62, 16.18, 35.67], [1.8, 17.38, 32.84], [3.61, 0.25, 32.6], [1.8, 16.71, 30.36], [3.61, 14.95, 30.22], [1.79, 3.16, 54.93], [3.61, 4.9, 54.69], [1.79, 2.56, 52.45], [3.61, 0.82, 52.22], [1.8, 4.39, 49.4], [3.62, 2.67, 49.12], [1.81, 0.31, 46.9], [3.62, 2.04, 46.61], [1.8, 3.19, 43.93], [3.62, 4.91, 43.64], [1.8, 2.56, 41.43], [3.61, 0.84, 41.14], [1.8, 4.39, 38.46], [3.62, 2.67, 38.18], [1.81, 0.31, 35.96], [3.62, 2.04, 35.67], [1.8, 3.22, 32.8], [3.62, 4.96, 32.59], [1.8, 2.61, 30.31], [3.62, 0.87, 30.08], [1.79, 7.88, 54.93], [3.61, 9.61, 54.69], [1.79, 7.27, 52.45], [3.61, 5.53, 52.22], [1.8, 9.11, 49.4], [3.62, 7.38, 49.12], [1.81, 5.03, 46.9], [3.62, 6.75, 46.61], [1.8, 7.91, 43.93], [3.62, 9.63, 43.64], [1.8, 7.27, 41.43], [3.61, 5.55, 41.14], [1.8, 9.11, 38.46], [3.62, 7.38, 38.18], [1.81, 5.03, 35.96], [3.62, 6.75, 35.67], [1.8, 7.92, 32.78], [3.62, 9.67, 32.58], [1.8, 7.33, 30.3], [3.61, 5.58, 30.08], [1.79, 12.59, 54.93], [3.61, 14.33, 54.69], [1.79, 11.99, 52.45], [3.61, 10.25, 52.22], [1.8, 13.82, 49.4], [3.62, 12.1, 49.12], [1.81, 9.74, 46.9], [3.62, 11.47, 46.61], [1.8, 12.62, 43.93], [3.62, 14.35, 43.64], [1.8, 11.99, 41.43], [3.61, 10.27, 41.14], [1.8, 13.82, 38.46], [3.62, 12.1, 38.18], [1.81, 9.74, 35.96], [3.62, 11.47, 35.67], [1.8, 12.66, 32.94], [3.61, 14.4, 32.75], [1.8, 12.12, 30.44], [3.61, 10.38, 30.11]], "relaxed_positions_A": [[1.81, 1.04, 6.51], [3.62, 18.85, 7.95], [3.63, 2.09, 9.38], [1.81, 1.05, 12.4], [0.0, 0.0, 13.83], [0.0, 2.1, 15.27], [1.81, 1.05, 18.28], [0.0, 0.0, 19.72], [0.0, 2.1, 21.15], [1.82, 1.08, 24.13], [0.0, 0.01, 25.55], [0.0, 2.11, 27.01], [3.63, 4.18, 6.51], [1.81, 3.13, 7.95], [1.81, 5.23, 9.38], [3.63, 4.19, 12.4], [1.81, 3.14, 13.83], [1.81, 5.24, 15.27], [3.63, 4.19, 18.28], [1.81, 3.14, 19.72], [1.81, 5.24, 21.15], [0.0, 4.21, 24.14], [1.82, 3.16, 25.57], [1.82, 5.25, 27.03], [1.81, 7.33, 6.51], [3.62, 6.27, 7.95], [3.63, 8.38, 9.38], [1.81, 7.33, 12.4], [0.0, 6.29, 13.83], [0.0, 8.38, 15.27], [1.81, 7.33, 18.28], [0.0, 6.29, 19.72], [0.0, 8.38, 21.15], [1.82, 7.35, 24.14], [0.0, 6.3, 25.58], [0.0, 8.39, 27.03], [3.63, 10.47, 6.51], [1.81, 9.42, 7.95], [1.81, 11.52, 9.38], [3.63, 10.48, 12.4], [1.81, 9.43, 13.83], [1.81, 11.53, 15.27], [3.63, 10.48, 18.28], [1.81, 9.43, 19.72], [1.81, 11.53, 21.15], [0.0, 10.49, 24.15], [1.82, 9.44, 25.59], [1.82, 11.54, 27.02], [1.81, 13.61, 6.51], [3.62, 12.56, 7.95], [3.63, 14.66, 9.38], [1.81, 13.62, 12.4], [0.0, 12.57, 13.83], [0.0, 14.67, 15.27], [1.81, 13.62, 18.28], [0.0, 12.57, 19.72], [0.0, 14.67, 21.15], [1.82, 13.64, 24.14], [0.0, 12.58, 25.57], [0.0, 14.69, 27.01], [3.63, 16.76, 6.51], [1.81, 15.7, 7.95], [1.81, 17.81, 9.38], [3.63, 16.77, 12.4], [1.81, 15.72, 13.83], [1.81, 17.81, 15.27], [3.63, 16.77, 18.28], [1.81, 15.72, 19.72], [1.81, 17.81, 21.15], [0.0, 16.78, 24.12], [1.82, 15.74, 25.57], [1.82, 17.84, 27.0], [1.79, 17.34, 54.9], [3.6, 0.22, 54.66], [1.79, 16.74, 52.42], [3.6, 15.0, 52.19], [1.79, 18.57, 49.37], [3.61, 16.85, 49.09], [1.8, 14.5, 46.87], [3.61, 16.22, 46.58], [1.8, 17.37, 43.9], [3.61, 0.24, 43.61], [1.79, 16.74, 41.4], [3.61, 15.02, 41.11], [1.79, 18.57, 38.43], [3.61, 16.85, 38.15], [1.8, 14.5, 35.93], [3.61, 16.22, 35.64], [1.8, 17.38, 32.86], [3.61, 0.25, 32.61], [1.8, 16.7, 30.39], [3.61, 14.95, 30.25], [1.79, 3.2, 54.9], [3.6, 4.93, 54.66], [1.79, 2.59, 52.42], [3.6, 0.85, 52.19], [1.79, 4.43, 49.37], [3.61, 2.7, 49.09], [1.8, 0.35, 46.87], [3.61, 2.07, 46.58], [1.8, 3.23, 43.9], [3.61, 4.95, 43.61], [1.79, 2.59, 41.4], [3.61, 0.87, 41.11], [1.79, 4.43, 38.43], [3.61, 2.7, 38.15], [1.8, 0.35, 35.93], [3.61, 2.07, 35.64], [1.8, 3.21, 32.8], [3.62, 4.96, 32.59], [1.8, 2.59, 30.32], [3.62, 0.85, 30.11], [1.79, 7.91, 54.9], [3.6, 9.65, 54.66], [1.79, 7.31, 52.42], [3.6, 5.57, 52.19], [1.79, 9.14, 49.37], [3.61, 7.42, 49.09], [1.8, 5.07, 46.87], [3.61, 6.79, 46.58], [1.8, 7.94, 43.9], [3.61, 9.67, 43.61], [1.79, 7.31, 41.4], [3.61, 5.59, 41.11], [1.79, 9.14, 38.43], [3.61, 7.42, 38.15], [1.8, 5.07, 35.93], [3.61, 6.79, 35.64], [1.8, 7.92, 32.79], [3.62, 9.67, 32.6], [1.8, 7.33, 30.31], [3.62, 5.58, 30.1], [1.79, 12.63, 54.9], [3.6, 14.37, 54.66], [1.79, 12.02, 52.42], [3.6, 10.29, 52.19], [1.79, 13.86, 49.37], [3.61, 12.14, 49.09], [1.8, 9.78, 46.87], [3.61, 11.5, 46.58], [1.8, 12.66, 43.9], [3.61, 14.38, 43.61], [1.79, 12.02, 41.4], [3.61, 10.3, 41.11], [1.79, 13.86, 38.43], [3.61, 12.14, 38.15], [1.8, 9.78, 35.93], [3.61, 11.5, 35.64], [1.8, 12.66, 32.96], [3.61, 14.4, 32.75], [1.8, 12.1, 30.46], [3.61, 10.37, 30.15]], "largest_force_eV_per_A": 0.018}, "notes_on_the_results": {"warnings": ["The calculated cell of GeSe differs in shape from its measured one by over 5%, so the fit and the strains may not be the real crystal's."]}, "run_times": ["structure search with the learned potential PET-MAD and D3 (152 atoms): 358 s on 16 vCPUs (AMD EPYC).", "r²SCAN+rVV10 potentials and edges of a bulk crystal in our DFT code, 2 runs (3 to 8 atoms): 5 to 7 s each on 16 vCPUs (AMD EPYC).", "HSE06 band edges of a bulk crystal in our DFT code, 2 runs (3 to 8 atoms): 8 to 10 s each on 16 vCPUs (AMD EPYC).", "r²SCAN+rVV10 relaxation of a slab in our DFT code, 3 runs (72 to 152 atoms): 40 to 617 s each on 16 vCPUs (AMD EPYC).", "r²SCAN+rVV10 single point of a slab in our DFT code, 3 runs (72 to 152 atoms): 60 to 397 s each on 16 vCPUs (AMD EPYC, Intel Xeon)."]}